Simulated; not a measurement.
{"formula": "Na2Te", "space_group": "Fm-3m", "property": "an insulator's band gap by Slater's half-occupation idea, a semilocal stand-in for GW", "method": {"name": "the DFT-1/2 method, starting from the crystal as relaxed in r²SCAN+rVV10", "program": "VASP 6.6.1; Quantum ESPRESSO 7.5 for the free atoms' tabulated potentials", "run_in": "PBEsol-1/2", "in_general": "Ferreira, Marques and Teles's method (2008) adds to PBEsol the change in an atom's potential on losing half an electron, cut off to give the widest gap. It is self-consistent, without spin–orbit coupling. Against Tran and Blaha's measured gaps (2017), ours average 0.3 eV too wide for 32 semiconductors (at worst 1.0), and too narrow for five wide-gap oxides (0.5), seven wide-gap halides (1.0), and copper(I) oxide and halides (0.9). Quantum ESPRESSO's atomic code gives that change in the potential, and VASP the levels. Our own scripts trim the change, add it to the PAW data, choose the shells and radii, and find the band edges.", "caveats": ["Its base functional and its rule for d shells were kept here partly because the alternatives overshot measured gaps further, and this crystal may have been among those compared."]}, "values": {"band_gap_in_PBEsol-1/2_in_eV": 3.8, "excess_of_the_least_direct_gap_over_the_band_gap_in_PBEsol-1/2_in_eV": 0}, "structure": {"cell": {"a": 7.239}, "sites": [["Na", "8c", 0.25, 0.25, 0.25], ["Te", "4a", 0, 0, 0]], "relaxed_in": "r²SCAN+rVV10", "starting_structure": "a measured one from the Crystallography Open Database"}, "notes_on_the_results": {"notes": ["Band gap in PBEsol-1/2, by VASP, on the structure that r²SCAN+rVV10 gave: 3.80 eV, direct, at Γ.", "In plain PBEsol, the valence top's projection on the atoms' orbitals is 99% Te p. Half an electron was taken from Te 5p.", "The radius was scanned on a coarser k-mesh, where plain PBEsol gives a gap of 2.01 eV. With Te 5p's potential cut off at 2.12, 2.47 and 2.90 Å, the gap is 3.54, 3.80 and 3.54 eV, so 2.47 Å was taken.", "With the correction, the projection is 99% Te p at the valence top, and 52% Te s and 48% Na s at the conduction bottom. Only 27% of the bottom projects on the atoms' orbitals, so much of it lies outside their spheres, which those shares don't show.", "Band gap in r²SCAN+rVV10 itself, by our DFT code in the ground state: 2.64 eV, direct, at Γ."]}, "run_times": {"this_calculation": ["VASP, PBEsol-1/2 ground state and band-edge search, with the coarser runs that choose the correction (3 atoms, 5×5×5 k-mesh): 22 s on 16 vCPUs (AMD EPYC)."]}}